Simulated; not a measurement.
{"formula": "AgPdSe4", "space_group": "P2/c", "property": "electric field gradients and quadrupole couplings", "method": {"name": "r²SCAN", "program": "dft", "known_error": "In our tests on 74 crystals, 83 quadrupole couplings of various elements lay typically 10% from the measured ones, and within 25% four times in five, though small ones can be far off."}, "notes": ["The gradients are for atoms at rest. Vzz is the tensor's principal value of largest size. A site's number counts its element's sites in the structure's order."], "caution": "Some of these results are doubtful; see the notes after them.", "structure": {"cell": {"a": 8.266, "b": 4.142, "c": 9.212, "beta": 120.95}, "sites": [["Ag", "2e", 0, 0.0462, 0.25], ["Pd", "2b", 0.5, 0.5, 0], ["Se", "4g", 0.2192, 0.4235, 0.7185], ["Se", "4g", 0.305, 0.1147, 0.5471]], "relaxed_in": "r²SCAN", "starting_structure": "a calculated one from the Alexandria database"}, "values": {"sites": {"Ag": {"Vzz_1e21_V_per_m2": -6.38, "asymmetry": 0.25, "Vzz_axis": "towards a neighbouring Se"}, "Pd": {"Vzz_1e21_V_per_m2": null}, "Se1": {"Vzz_1e21_V_per_m2": 36.2, "asymmetry": 0.22}, "Se2": {"Vzz_1e21_V_per_m2": 34.9, "asymmetry": 0.45}}}, "ground_state": {"method": "r²SCAN", "program": "dft", "energy_above_hull_meV_per_atom": 55, "magnetic_order": "none"}, "notes_on_the_results": {"notes": ["In 10²¹ V/m², Vzz comes out as +1.99 (asymmetry 0.78) at Pd. That isn't given as a value, since it's what is left of large parts that cancel, on which our codes have disagreed.", "By Löwdin's projections, Ag's d orbitals hold 9.78 electrons, and dxy + dx²−y² − (dxz + dyz)/2 − dz² is +0.07, with z along the axis of Vzz. These counts move charge from anions to cations, so they compare only between sites with like neighbours, and to about 0.03 electron. A positive imbalance makes Vzz more positive, but uneven p orbitals, which aren't counted, often outweigh it.", "At Se1 and Se2, a coarser mesh of k-points may change the gradient by up to a quarter, or by 0.04 × 10²¹ V/m² where it is small."]}, "run_times": {"this_property": ["r²SCAN single point with electric field gradients, 2 runs (12 atoms): 22 s (704 k-points) and 24 s (336 k-points) on 16 vCPUs.", "r²SCAN single point (12 atoms, 336 k-points): 28 s on 16 vCPUs (Intel Xeon).", "Together these used 20 vCPU-minutes."]}}